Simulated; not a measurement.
{"formula": "NaGdCl4", "space_group": "P-1", "property": "altermagnetism and spin splitting", "method": {"name": "r²SCAN+rVV10", "program": "dft", "known_error": "Its classing of a given order agreed with a second analysis for all 137 antiferromagnets in our tests, so it is as sure as the calculated order and structure."}, "notes": ["These values belong to the calculated collinear order, which may well not be the real one, and another order would have others.", "The remaining notes are on the crystal's structure and ground state.", "The gap of a halide in r²SCAN+rVV10 is typically 25 to 35% too narrow, by our tests.", "r²SCAN+rVV10 can choose the wrong magnetic order, or give one to a crystal that really has none."], "caution": "The crystal's structure or ground state is in some doubt; see the notes after the results.", "values": {"is_altermagnet": false, "largest_spin_moment_within_a_sphere_μB": 6.94}, "structure": {"cell": {"a": 6.517, "b": 6.684, "c": 6.936, "alpha": 89.78, "beta": 88.49, "gamma": 80.25}, "sites": [["Na", "2i", 0.2234, 0.1899, 0.0434], ["Gd", "2i", 0.2114, 0.7014, 0.443], ["Cl", "2i", 0.0589, 0.497, 0.7504], ["Cl", "2i", 0.0861, -0.0042, 0.7177], ["Cl", "2i", 0.3987, 0.7833, 0.1233], ["Cl", "2i", 0.4221, 0.3032, 0.3836]], "relaxed_in": "r²SCAN+rVV10", "starting_structure": "a calculated one from the Materials Project"}, "ground_state": {"method": "r²SCAN+rVV10", "program": "dft", "energy_above_hull_meV_per_atom": 8, "magnetic_order": "antiferromagnetic", "kind_of_order_is_decided_in_this_method": false}, "notes_on_the_results": {"notes": ["In the calculated order, spins are opposed in all of the Gd–Gd pairs at 4.23 Å and in all at 4.33 Å. The real crystal's pattern can be another.", "It isn't an altermagnet, since a translation takes one spin's atoms to the other's, which makes the two spins' bands the same at every k-point. None of the orders that were searched is one.", "The remaining notes are on the crystal's structure and ground state.", "The magnetic order is undecided, since the lowest states are too close to rank with confidence."]}}